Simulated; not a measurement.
{"formula": "Li6GeI8", "space_group": "Fm-3m", "property": "relaxed structure and formation energy", "method": {"name": "r²SCAN+rVV10", "program": "our DFT code"}, "notes": ["A learned potential took the relaxation's first steps, and DFT finished it. No distortion of lower symmetry was looked for, except any that an order of spins or orbitals brings, so the crystal may be unstable against one.", "The values with spin–orbit coupling rest on a further run, with no atom moved. All the others leave it out. In our tests on six compounds, our DFT code and VASP differed by 0.01 eV per atom on average in the coupling's effect on the formation energy.", "The hull is built from a list of measured and predicted phases of these elements, in the same method. Most of those were relaxed by a learned potential and then loosely by DFT, which in a few left the potential's cell as it was.", "A label such as I1 counts that element's sites, in the structure's order.", "The formation energy is relative to bcc Li, diamond Ge and solid I₂.", "Our list of phases has no other structure of this formula, so none was compared.", "The gap of a halide in r²SCAN+rVV10 is typically 25 to 35% too narrow, by our tests."], "structure": {"cell": {"a": 11.95}, "sites": [["Li", "24d", 0, 0.25, 0.25], ["Ge", "4a", 0, 0, 0], ["I", "8c", 0.25, 0.25, 0.25], ["I", "24e", 0.2504, 0, 0]], "relaxed_in": "r²SCAN+rVV10", "before_relaxation": {"source": "a calculated one from the Alexandria database", "space_group": "Fm-3m", "cell": {"a": 12.096}, "sites": [["Li", "24d", 0, 0.25, 0.25], ["Ge", "4a", 0, 0, 0], ["I", "8c", 0.25, 0.25, 0.25], ["I", "24e", 0.2492, 0, 0]]}}, "values": {"formation_energy_eV_per_atom": -1.153, "energy_above_hull_meV_per_atom": 1, "cohesive_energy_eV_per_atom": 2.85, "band_gap_eV": 2.84, "gap_is_direct": false, "least_direct_gap_eV": 3.16, "density_g_per_cm3": 4.4, "volume_Å3_per_atom": 28.44, "magnetic_order": "none", "formation_energy_with_spin_orbit_eV_per_atom": -1.138, "band_gap_with_spin_orbit_eV": 2.78, "least_direct_gap_with_spin_orbit_eV": 3.06, "dimensions_of_bonding": 3, "is_polar": false, "nearest_neighbours_Å": {"Ge–I": 2.99, "Li–I": 2.99}, "neighbours": {"Li": "6 I at 2.99 Å [LiI₆ octahedron]", "Ge": "6 I at 2.99 Å [GeI₆ octahedron]", "I1": "6 Li at 2.99 Å", "I2": "4 Li at 2.99 Å and 1 Ge at 2.99 Å"}, "lowest_mixture_of_other_formulas": [{"formula": "LiI", "space_group": "Fm-3m", "share_of_atoms": 0.8, "formation_energy_eV_per_atom": -1.365, "structure_is_from": "the Materials Project"}, {"formula": "GeI2", "space_group": "R-3m", "share_of_atoms": 0.2, "formation_energy_eV_per_atom": -0.307, "structure_is_from": "the Materials Project"}], "energy_above_that_mixture_meV_per_atom": 1}, "notes_on_the_results": {"notes": ["Through its 6 I, Li shares edges with 8 Li and 2 Ge, and corners with 6 Li (Li–I–Li 180°). Through its 6 I, Ge shares edges with 12 Li.", "No moments survive from a start with parallel spins.", "The band gap is indirect, from W to L. The least direct gap lies at L."], "on_the_method": {"known_error": "On compounds with a large volume per atom in our tests, it missed measured formation enthalpies by 0.06 eV per atom and volumes by 1.7% on average. Its competing phases and elements may have used any of our builds. Put on one zero, their energies agreed within 0.13 meV per atom in nine of ten, but about one magnetic run in fifty ended in another state."}}, "run_times": {"relaxation_and_ground_state": ["The learned potential PET-MAD, first guess at the structure, which DFT may not use (15 atoms): 10 s on 4 vCPUs (AMD EPYC).", "Our DFT code, r²SCAN+rVV10 single point, 3 runs (15 atoms): from 8 s (16 k-points) to 14 s (5×5×5 k-mesh) on 4 vCPUs (Intel Xeon), summing to 36 s.", "Our DFT code, r²SCAN+rVV10 relaxation (15 atoms, 3×3×3 k-mesh, 5 steps): 17 s on 4 vCPUs (Intel Xeon).", "Our DFT code, r²SCAN+rVV10 single point with band energies (15 atoms, 3×3×3 k-mesh, bands at 22 k-points): 13 s on 16 vCPUs (Intel Xeon).", "Our DFT code, r²SCAN+rVV10 single point with band energies, 2 runs (15 atoms, 3×3×3 k-mesh): 12 s (bands at 7 k-points) and 22 s (bands at 21 k-points) on 4 vCPUs (Intel Xeon).", "Our DFT code, r²SCAN+rVV10+SOC single point with band energies (15 atoms, 16 k-points, bands at 10 k-points): 5 s on 16 vCPUs (AMD EPYC).", "Together these used 11 vCPU-minutes."]}}